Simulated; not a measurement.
{"series": "on bare Ru(0001): MCl₄ dissociates at its bond to Cl", "what_changes": "the central atom M", "about": "These values are gathered from the members' own records, and the series may have further members that aren't given here. A pair of members is compared in the methods that have both. The methods disagree on it if two put it in opposite orders, each by more than any stated margin, and it's otherwise too close to tell if one is within that margin. Signs are counted likewise. A percentage is null where the mean size is within the margin. Agreement between methods doesn't show that they're right.", "quantities": [{"quantity": "the barrier from the lowest earlier minimum on the surface to the saddle, in eV", "methods_and_checks": ["Plane-wave PAW DFT on slabs in the DFT code, with no zero-point terms. A learned potential proposed the structures, r²SCAN+rVV10 converged them, and any other method is a single point on those. This sort of step missed our check against measurements. Against 10 barriers from the gas to the dissociation of H₂, CH₄ and NH₃ on elemental metals, derived from experiments, r²SCAN+rVV10 was off by 0.34 eV on average (55% of their mean size), and too low in 9. Of 24 differences over 0.3 eV between those cases, r²SCAN+rVV10 had the right sign in 24, and was off by 0.26 eV (35%) on average. Most of the references are for a rigid face, where ours relaxes. That of H₂ on Ru is on the way in from the gas, where ours is a later saddle. No precursor was checked. RPBE has no dispersion term, so can put a state that dispersion binds, as it does a large adsorbed molecule, far too high. The methods' agreement is therefore also counted without it."], "members": [{"member": "Hf", "r²SCAN+rVV10": 0.05, "rev-vdW-DF2": 0.04, "RPBE": 0.11}, {"member": "Si", "note": "Its own record lists a doubt.", "r²SCAN+rVV10": 0.24, "rev-vdW-DF2": 0.22, "RPBE": 0.35}, {"member": "Ti", "note": "Only a later part of the step has a saddle."}], "agreement": {"margin": 0.03, "all methods but RPBE": {"on_each_member's_sign": {"agree": 2, "disagree": 0}, "on_each_pair's_order": {"agree": 1, "disagree": 0}}, "all methods": {"on_each_member's_sign": {"agree": 2, "disagree": 0}, "on_each_pair's_order": {"agree": 1, "disagree": 0}}, "rev-vdW-DF2 against r²SCAN+rVV10": {"on_each_member's_sign": {"agree": 2, "disagree": 0}, "on_each_pair's_order": {"agree": 1, "disagree": 0}, "mean_difference": -0.015, "mean_absolute_difference_as_percent_of_the_mean_size": 10.3, "mean_absolute_difference_in_changes_between_members_as_percent_of_their_mean_size": 5.3}, "RPBE against r²SCAN+rVV10": {"on_each_member's_sign": {"agree": 2, "disagree": 0}, "on_each_pair's_order": {"agree": 1, "disagree": 0}, "mean_difference": 0.085, "mean_absolute_difference_as_percent_of_the_mean_size": 58.6, "mean_absolute_difference_in_changes_between_members_as_percent_of_their_mean_size": 26.3}}}, {"quantity": "the largest rise on the whole way from the reactants to the products, any desorption included, in eV", "methods_and_checks": ["Plane-wave PAW DFT on slabs in the DFT code, with no zero-point terms. A learned potential proposed the structures, r²SCAN+rVV10 converged them, and any other method is a single point on those. This sort of step missed our check against measurements. Against 10 barriers from the gas to the dissociation of H₂, CH₄ and NH₃ on elemental metals, derived from experiments, r²SCAN+rVV10 was off by 0.34 eV on average (55% of their mean size), and too low in 9. Of 24 differences over 0.3 eV between those cases, r²SCAN+rVV10 had the right sign in 24, and was off by 0.26 eV (35%) on average. Most of the references are for a rigid face, where ours relaxes. That of H₂ on Ru is on the way in from the gas, where ours is a later saddle. No precursor was checked. RPBE has no dispersion term, so can put a state that dispersion binds, as it does a large adsorbed molecule, far too high. The methods' agreement is therefore also counted without it."], "members": [{"member": "Hf", "r²SCAN+rVV10": 0.05, "rev-vdW-DF2": 0.04, "RPBE": 0.11}, {"member": "Si", "note": "Its own record lists a doubt.", "r²SCAN+rVV10": 0.24, "rev-vdW-DF2": 0.22, "RPBE": 1.15}, {"member": "Ti", "note": "Only a later part of the step has a saddle."}], "agreement": {"margin": 0.03, "all methods but RPBE": {"on_each_member's_sign": {"agree": 2, "disagree": 0}, "on_each_pair's_order": {"agree": 1, "disagree": 0}}, "all methods": {"on_each_member's_sign": {"agree": 2, "disagree": 0}, "on_each_pair's_order": {"agree": 1, "disagree": 0}}, "rev-vdW-DF2 against r²SCAN+rVV10": {"on_each_member's_sign": {"agree": 2, "disagree": 0}, "on_each_pair's_order": {"agree": 1, "disagree": 0}, "mean_difference": -0.015, "mean_absolute_difference_as_percent_of_the_mean_size": 10.3, "mean_absolute_difference_in_changes_between_members_as_percent_of_their_mean_size": 5.3}, "RPBE against r²SCAN+rVV10": {"on_each_member's_sign": {"agree": 2, "disagree": 0}, "on_each_pair's_order": {"agree": 1, "disagree": 0}, "mean_difference": 0.485, "mean_absolute_difference_as_percent_of_the_mean_size": 334.5, "mean_absolute_difference_in_changes_between_members_as_percent_of_their_mean_size": 447.4}}}, {"quantity": "the saddle's energy from the gas, in eV", "methods_and_checks": ["Plane-wave PAW DFT on slabs in the DFT code, with no zero-point terms. A learned potential proposed the structures, r²SCAN+rVV10 converged them, and any other method is a single point on those. This sort of step missed our check against measurements. Against 10 barriers from the gas to the dissociation of H₂, CH₄ and NH₃ on elemental metals, derived from experiments, r²SCAN+rVV10 was off by 0.34 eV on average (55% of their mean size), and too low in 9. Of 24 differences over 0.3 eV between those cases, r²SCAN+rVV10 had the right sign in 24, and was off by 0.26 eV (35%) on average. Most of the references are for a rigid face, where ours relaxes. That of H₂ on Ru is on the way in from the gas, where ours is a later saddle. No precursor was checked. RPBE has no dispersion term, so can put a state that dispersion binds, as it does a large adsorbed molecule, far too high. The methods' agreement is therefore also counted without it."], "members": [{"member": "Hf", "r²SCAN+rVV10": -2.87, "rev-vdW-DF2": -2.36, "RPBE": -0.49}, {"member": "Si", "note": "Its own record lists a doubt.", "r²SCAN+rVV10": -0.57, "rev-vdW-DF2": -0.33, "RPBE": 1.15}, {"member": "Ti", "note": "Only a later part of the step has a saddle."}], "agreement": {"margin": 0.03, "all methods but RPBE": {"on_each_member's_sign": {"agree": 2, "disagree": 0}, "on_each_pair's_order": {"agree": 1, "disagree": 0}}, "all methods": {"on_each_member's_sign": {"agree": 1, "disagree": 1}, "on_each_pair's_order": {"agree": 1, "disagree": 0}}, "rev-vdW-DF2 against r²SCAN+rVV10": {"on_each_member's_sign": {"agree": 2, "disagree": 0}, "on_each_pair's_order": {"agree": 1, "disagree": 0}, "mean_difference": 0.375, "mean_absolute_difference_as_percent_of_the_mean_size": 21.8, "mean_absolute_difference_in_changes_between_members_as_percent_of_their_mean_size": 11.7}, "RPBE against r²SCAN+rVV10": {"on_each_member's_sign": {"agree": 1, "disagree": 1}, "on_each_pair's_order": {"agree": 1, "disagree": 0}, "mean_difference": 2.05, "mean_absolute_difference_as_percent_of_the_mean_size": 119.2, "mean_absolute_difference_in_changes_between_members_as_percent_of_their_mean_size": 28.7}}}, {"quantity": "the adsorption energy, in eV", "methods_and_checks": ["Plane-wave PAW DFT on slabs in the DFT code, with no zero-point terms. A learned potential proposed the structures, r²SCAN+rVV10 converged them, and any other method is a single point on those. This sort of step missed our check against measurements. Against 10 barriers from the gas to the dissociation of H₂, CH₄ and NH₃ on elemental metals, derived from experiments, r²SCAN+rVV10 was off by 0.34 eV on average (55% of their mean size), and too low in 9. Of 24 differences over 0.3 eV between those cases, r²SCAN+rVV10 had the right sign in 24, and was off by 0.26 eV (35%) on average. Most of the references are for a rigid face, where ours relaxes. That of H₂ on Ru is on the way in from the gas, where ours is a later saddle. No precursor was checked. RPBE has no dispersion term, so can put a state that dispersion binds, as it does a large adsorbed molecule, far too high. The methods' agreement is therefore also counted without it."], "members": [{"member": "Hf", "r²SCAN+rVV10": -2.91, "rev-vdW-DF2": -2.4, "RPBE": -0.6}, {"member": "Si", "note": "Its own record lists a doubt.", "r²SCAN+rVV10": -0.81, "rev-vdW-DF2": -0.55, "RPBE": 0.81}, {"member": "Ti", "note": "Its own record lists a doubt. Its path starts with one bond already parted, for which no saddle was located.", "r²SCAN+rVV10": -3.53, "rev-vdW-DF2": -2.96, "RPBE": -0.9}], "agreement": {"margin": 0.03, "all methods but RPBE": {"on_each_member's_sign": {"agree": 3, "disagree": 0}, "on_each_pair's_order": {"agree": 3, "disagree": 0}}, "all methods": {"on_each_member's_sign": {"agree": 2, "disagree": 1}, "on_each_pair's_order": {"agree": 3, "disagree": 0}}, "rev-vdW-DF2 against r²SCAN+rVV10": {"on_each_member's_sign": {"agree": 3, "disagree": 0}, "on_each_pair's_order": {"agree": 3, "disagree": 0}, "mean_difference": 0.447, "mean_absolute_difference_as_percent_of_the_mean_size": 18.5, "mean_absolute_difference_in_changes_between_members_as_percent_of_their_mean_size": 11.4}, "RPBE against r²SCAN+rVV10": {"on_each_member's_sign": {"agree": 2, "disagree": 1}, "on_each_pair's_order": {"agree": 3, "disagree": 0}, "mean_difference": 2.19, "mean_absolute_difference_as_percent_of_the_mean_size": 90.5, "mean_absolute_difference_in_changes_between_members_as_percent_of_their_mean_size": 37.1}}}, {"quantity": "the reaction energy, in eV", "methods_and_checks": ["Plane-wave PAW DFT on slabs in the DFT code, with no zero-point terms. A learned potential proposed the structures, r²SCAN+rVV10 converged them, and any other method is a single point on those. This sort of step missed our check against measurements. Against 10 barriers from the gas to the dissociation of H₂, CH₄ and NH₃ on elemental metals, derived from experiments, r²SCAN+rVV10 was off by 0.34 eV on average (55% of their mean size), and too low in 9. Of 24 differences over 0.3 eV between those cases, r²SCAN+rVV10 had the right sign in 24, and was off by 0.26 eV (35%) on average. Most of the references are for a rigid face, where ours relaxes. That of H₂ on Ru is on the way in from the gas, where ours is a later saddle. No precursor was checked. RPBE has no dispersion term, so can put a state that dispersion binds, as it does a large adsorbed molecule, far too high. The methods' agreement is therefore also counted without it."], "members": [{"member": "Hf", "r²SCAN+rVV10": -2.97, "rev-vdW-DF2": -2.47, "RPBE": -0.67}, {"member": "Si", "note": "Its own record lists a doubt.", "r²SCAN+rVV10": -3.4, "rev-vdW-DF2": -3.01, "RPBE": -1.35}, {"member": "Ti", "note": "Its own record lists a doubt.", "r²SCAN+rVV10": -3.5, "rev-vdW-DF2": -2.93, "RPBE": -0.94}], "agreement": {"margin": 0.03, "all methods but RPBE": {"on_each_member's_sign": {"agree": 3, "disagree": 0}, "on_each_pair's_order": {"agree": 2, "disagree": 1}}, "all methods": {"on_each_member's_sign": {"agree": 3, "disagree": 0}, "on_each_pair's_order": {"agree": 2, "disagree": 1}}, "rev-vdW-DF2 against r²SCAN+rVV10": {"on_each_member's_sign": {"agree": 3, "disagree": 0}, "on_each_pair's_order": {"agree": 2, "disagree": 1}, "mean_difference": 0.487, "mean_absolute_difference_as_percent_of_the_mean_size": 14.8, "mean_absolute_difference_in_changes_between_members_as_percent_of_their_mean_size": 34.0}, "RPBE against r²SCAN+rVV10": {"on_each_member's_sign": {"agree": 3, "disagree": 0}, "on_each_pair's_order": {"agree": 2, "disagree": 1}, "mean_difference": 2.3, "mean_absolute_difference_as_percent_of_the_mean_size": 70.0, "mean_absolute_difference_in_changes_between_members_as_percent_of_their_mean_size": 96.2}}}]}